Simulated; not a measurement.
{"formula": "BaCaRh2Si2", "space_group": "P4mm", "property": "magnetic ground state among collinear orders", "method": {"name": "r²SCAN+rVV10", "program": "dft", "known_error": "On metals with no moment on V to Ni or in an f shell in our tests, it told rightly whether a magnet has a net moment or is an antiferromagnet in 4 of 7, gave moments to 7 of 18 that have no magnetic order, and made weak magnets' moments several times too large. Its competing phases and elements may have used any of our builds. Put on one zero, their energies agreed within 0.13 meV per atom in nine of ten, but about one magnetic run in fifty ended in another state."}, "notes": ["The moments are spins alone, and a site's is that within a sphere whose radius is about 0.4 of its atom's shortest bond.", "This is the lowest state found from two collinear starts."], "caution": "Some of these results are doubtful; see the notes after them.", "values": {"magnetic_order": "ferromagnetic", "kind_of_order_is_decided_in_this_method": false, "net_moment_μB_per_formula_unit": 0.34, "magnetisation_T": 0.028, "site_moments_μB": {"Ba": 0.04}, "spin_polarisation_at_fermi_level_percent": -33}, "structure": {"cell": {"a": 4.074, "c": 8.543}, "sites": [["Ba", "1a", 0, 0, 0], ["Ca", "1b", 0.5, 0.5, 0.3808], ["Rh", "2c", 0.5, 0, 0.656], ["Si", "1a", 0, 0, 0.51], ["Si", "1b", 0.5, 0.5, 0.7982]], "relaxed_in": "r²SCAN+rVV10", "starting_structure": "a calculated one from the Open Quantum Materials Database"}, "ground_state": {"method": "r²SCAN+rVV10", "program": "dft", "energy_above_hull_meV_per_atom": 23}, "notes_on_the_results": {"notes": ["The polarisation is averaged over about 0.1 eV, and is negative since it favours the minority spin.", "The magnetic order is undecided, since no order with opposed spins was tried. The values are for parallel spins. DFT often gives a metal weak moments that the real one lacks, so this one's may not be real."]}}